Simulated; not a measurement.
{"formula": "CsMnSn3O8", "space_group": "P1", "property": "Mössbauer parameters", "of": {"nucleus": "119Sn"}, "method": {"name": "r²SCAN", "program": "dft", "known_error": "In our tests its isomer shifts missed 27 measured ones by 0.12 mm/s on average, and its splittings were typically a quarter off, and too large for tin(II)."}, "notes": ["The parameters are for atoms at rest. Velocities are for the γ ray of 23.87 keV. They are calculated without the U, on the structure and in the magnetic order that r²SCAN+U gave. The splitting has the sign of eQVzz, for the excited level's tabulated quadrupole moment Q of −132 mb (Stone, IAEA, INDC(NDS)-0833, 2021). A site's number counts its element's sites in the structure's order.", "The hyperfine field rests on the calculated magnetic order, leaves out its orbital and dipolar parts, and isn't given as a value. At Sb in Pd₂MnSb it was 15% too large (Phys. Rev. C 13, OSTI 7362589).", "The isomer shift is against CaSnO₃ or SnO₂, from the density at the nucleus by a straight line that is fitted to the measured shifts of 27 sites. How well it ranks similar crystals hasn't been tested.", "Spin–orbit coupling is left out, which can move the gradients at and beside Sn. In our tests it moved some heavy elements' by next to nothing, and Bi's in Bi₂Se₃ by over half.", "The gradients are those of the magnetic state, whose order, uneven filling of the orbitals or slight distortion can give a site a gradient or an asymmetry that the structure's symmetry forbids.", "Where the asymmetry is near 1, the signs and Vzz's axis say little.", "The remaining notes are on the crystal's structure and ground state.", "In our tests on oxides, the gap in r²SCAN with a U missed measured ones by 0.5 eV on average, and was about as often too wide as too narrow.", "r²SCAN+U can choose the wrong magnetic order, or give one to a crystal that really has none."], "caution": "The crystal's structure or ground state is in some doubt; see the notes after the results.", "values": {"sites": {"Sn1": {"isomer_shift_mm_per_s": 0.22, "quadrupole_splitting_mm_per_s": 0.9, "Vzz_1e21_V_per_m2": -9.45, "asymmetry": 0.96, "Vzz_axis": "towards a neighbouring O", "contact_hyperfine_field_T": null}, "Sn2": {"isomer_shift_mm_per_s": 0.22, "quadrupole_splitting_mm_per_s": -0.85, "Vzz_1e21_V_per_m2": 9.65, "asymmetry": 0.62, "Vzz_axis": "at 88° to its shortest bond (to O)", "contact_hyperfine_field_T": null}, "Sn3": {"isomer_shift_mm_per_s": 0.2, "quadrupole_splitting_mm_per_s": -0.6, "Vzz_1e21_V_per_m2": 6.83, "asymmetry": 0.56, "Vzz_axis": "at 54° to its shortest bond (to O)", "contact_hyperfine_field_T": null}}, "mean_isomer_shift_mm_per_s": 0.21}, "structure": {"cell": {"a": 3.224, "b": 7.513, "c": 7.601, "alpha": 87.73, "beta": 79.75, "gamma": 78.7}, "sites": [["Cs", "1a", 0, 0, 0], ["Mn", "1a", 0.3583, 0.5158, 0.8158], ["Sn", "1a", 0.1796, 0.1986, 0.5174], ["Sn", "1a", 0.6724, 0.4942, 0.1719], ["Sn", "1a", 0.865, 0.8143, 0.4953], ["O", "1a", 0.0142, 0.3866, 0.7058], ["O", "1a", 0.0511, 0.6301, 0.2923], ["O", "1a", 0.2868, 0.3668, 0.0455], ["O", "1a", 0.3553, 0.9553, 0.368], ["O", "1a", 0.3581, 0.7059, 0.6268], ["O", "1a", 0.6581, 0.6469, 0.9456], ["O", "1a", 0.6927, 0.2992, 0.3695], ["O", "1a", 0.6929, 0.0574, 0.6403]], "relaxed_in": "r²SCAN+U (U = 1.7 eV on Mn)", "starting_structure": "a guess, made by putting other elements into another crystal's structure, and relaxing or resizing it with learned potentials"}, "ground_state": {"method": "r²SCAN+U", "program": "dft", "energy_above_hull_meV_per_atom": 0, "magnetic_order": "antiferromagnetic"}, "notes_on_the_results": {"notes": ["At Sn1 the calculation gives a contact hyperfine field of size 0.4 T.", "At Sn2 the calculation gives a contact hyperfine field of size 7.5 T.", "At Sn3 the calculation gives a contact hyperfine field of size 0.3 T.", "By Löwdin's projections, Sn1's valence shell holds 0.83 s and 1.45 p electrons, of which the p orbital along the axis of Vzz holds 0.50 electrons, and the two across it 0.48 each on average; Sn2's valence shell holds 0.84 s and 1.46 p electrons, of which the p orbital along the axis of Vzz holds 0.47 electrons, and the two across it 0.50 each on average; Sn3's valence shell holds 0.83 s and 1.45 p electrons, of which the p orbital along the axis of Vzz holds 0.47 electrons, and the two across it 0.49 each on average. These counts move charge from anions to cations, so they compare only between sites with like neighbours, and to about 0.03 electron. In our tests an imbalance of under 0.2 electron followed the gradient poorly. In a few test crystals an s electron was worth about +3.6 mm/s of shift, and a p electron −0.4.", "The remaining notes are on the crystal's structure and ground state.", "The electrons with a U may settle in several states, and this is the lowest that a search found in this cell."]}, "run_times": {"this_property": ["r²SCAN single point, 3 runs (26 atoms, spin-polarised): from 73 s (36 k-points) to 3.4 min (120 k-points) on 16 vCPUs, summing to 6.2 min.", "r²SCAN single point with electric field gradients (26 atoms, 120 k-points, spin-polarised): 88 s on 16 vCPUs (AMD EPYC).", "Together these used 2.0 vCPU-hours."]}}